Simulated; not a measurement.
{"formula": "Ac2Mn2S5", "space_group": "C2/m", "property": "magnetic ground state among collinear orders", "method": {"name": "r²SCAN", "program": "dft", "known_error": "On insulators without a U in our tests, it told rightly whether a magnet has a net moment or is an antiferromagnet in 124 of 135, missed measured ordered moments by 0.4 μB on average, and gave an order to 9 of 22 that really have none."}, "notes": ["The moments are spins alone, and a site's is that within a sphere whose radius is about 0.4 of its atom's shortest bond.", "The values with spin–orbit coupling rest on a further run, with no atom moved and the spins started along c. All the others leave it out."], "caution": "Some of these results are doubtful; see the notes after them.", "structure": {"cell": {"a": 13.329, "b": 4.158, "c": 8.066, "beta": 109.44}, "sites": [["Mn", "4i", 0.0591, 0, 0.7121], ["Ac", "4i", 0.3311, 0, 0.7927], ["S", "2a", 0, 0, 0], ["S", "4i", 0.127, 0, 0.4499], ["S", "4i", 0.3372, 0, 0.1778]], "relaxed_in": "r²SCAN", "starting_structure": "a calculated one from the Alexandria database"}, "values": {"magnetic_order": "antiferromagnetic", "kind_of_order_is_decided_in_this_method": true, "net_moment_μB_per_formula_unit": 0.0, "site_moments_μB": {"Mn": [4.13, -4.13]}, "with_spin_orbit": {"sizes_of_spin_moments_μB": {"Mn": 4.13}}, "without_it_on_the_same_k_points": {"sizes_of_spin_moments_μB": {"Mn": 4.13}}, "list_of_orders": [{"order": "the ground state's order (spins opposed in all of the Mn–Mn pairs at 3.38 Å, all at 4.18 Å, all at 5.28 Å and half at 5.96 Å)", "energy_meV_per_magnetic_atom": -94}, {"order": "spins opposed in all of the Mn–Mn pairs at 3.38 Å, all at 4.18 Å, none at 5.28 Å and half at 5.96 Å", "energy_meV_per_magnetic_atom": -74}, {"order": "spins opposed in none of the Mn–Mn pairs at 3.38 Å, all at 4.18 Å, all at 5.28 Å and half at 5.96 Å", "energy_meV_per_magnetic_atom": -74}, {"order": "spins opposed in all of the Mn–Mn pairs at 3.38 Å, none at 4.18 Å, all at 5.28 Å and all at 5.96 Å", "energy_meV_per_magnetic_atom": -54}, {"order": "parallel spins", "energy_meV_per_magnetic_atom": 0}]}, "ground_state": {"method": "r²SCAN", "program": "dft", "energy_above_hull_meV_per_atom": 9}, "notes_on_the_results": {"notes": ["By their coarse meshes of k-points, the list's energies can be several meV off.", "Spins are opposed in all of the Mn–Mn pairs at 3.26 Å and in all at 4.16 Å. The pairs that S bridges at over 140° are Mn–S–Mn at 5.38 Å (180°), all opposed.", "This is the lowest state found from 12 collinear starts. The list's distances and energies, per Mn, are from rougher runs with fewer k-points, on the structure relaxed from parallel spins. With the two compared states relaxed and with the full k-points, this state lies 103 meV per Mn below parallel spins. The list leaves out further states, from −53 up.", "Without a U, the gap in r²SCAN of a compound with moments on an open d shell can be several times too narrow."]}}